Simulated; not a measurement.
{"property": "adsorption energy", "adsorbate": "O", "adsorbate_name": "oxygen atom", "adsorbate_formula": "O", "surface": "α-cristobalite SiO₂(101) with 4.9 single silanols per nm²", "series": ["Adsorption of single atoms on α-cristobalite SiO₂(101) with 4.9 single silanols per nm², changing the element", "Adsorption of OHx on α-cristobalite SiO₂(101) with 4.9 single silanols per nm², changing the number of H", "Adsorption of O on hydroxylated crystalline oxides, changing the oxide", "Adsorption of O on hydroxylated SiO₂, changing its form and face", "Adsorption of O on the metals, nitrides and oxides that meet in selective deposition, changing the surface", "Adsorption of O on α-cristobalite SiO₂(101), changing how the surface is ended"], "definition": "The energy of the slab with one adsorbate, less those of the relaxed clean slab and the free adsorbate, so that a negative one means binding. It has no zero-point, thermal or spin–orbit term.", "method": "Plane-wave PAW DFT, with a dipole correction and Gaussian smearing of 0.01 eV, extrapolated to none. r²SCAN+rVV10 relaxed the slabs at a cutoff of 570 eV with the Γ point. rev-vdW-DF2, RPBE-D3, HSE06-D3 and ωB97M-V are self-consistent single points on those structures, at 510 eV (570 for ωB97M-V). D3 is the dftd3 library's, with zero damping for RPBE and Becke–Johnson damping for HSE06. The free adsorbate is in a box, at Γ. The DFT code's cutoffs are the middle of a smooth edge, and its single points have its search for lower electronic states. The slab's runs have no spin, and that with the adsorbate was tested for a magnetic state.", "slab": "The slab was cut from the bulk crystal, with two sheets of tetrahedra. Its lowest layers are held at the bulk's places, and their cut bonds are capped with H. Its top was annealed with the learned potential PET-MAD-S 1.6, and r²SCAN+rVV10 then chose among several forms. Its cell has 64 O, 32 Si and 16 H, and one adsorbate on one side, which is 0.61 per nm².", "search": "The learned potential PET-MAD with D3 and another learned potential proposed poses from 128 starts and 32 further moves. DFT took a few steps in 24 trials, starting with 0 or 2 unpaired electrons, and went on to relax 6. The search didn't look for reactions with the surface or for sites beneath it, which may lie lower. Starts were put in contact, so a barrier may lie between the gas and a structure here.", "known_errors": "Against 14 measured energies of small molecules on hydroxylated silica, r²SCAN+rVV10 failed our check. It missed them by 0.51 eV on average (95% of their mean), mostly binding too strongly, and changes between like cases by 0.30 eV (326%). The other methods' errors in the energies were 83% in rev-vdW-DF2, 78% in RPBE-D3, 101% in HSE06-D3 and 93% in ωB97M-V. All but one of those cases set a powder against the best site of a small patch of glass, which has deep hollows and strained Si. They leave out additions across a Si–O bond, by a rule made after the first results. On quartz, the one crystal, r²SCAN+rVV10's error was 5%. None of those adsorbates was a radical or a reactive fragment. In 76 adsorptions of molecules on silicon and, less often, its oxide and nitride, mostly weak ones, the mean differences from our values corrected to CCSD(T) were 8% (0.05 eV) for r²SCAN+rVV10, 10% for rev-vdW-DF2, 12% for ωB97M-V, 15% for RPBE-D3 and 17% for HSE06-D3. In 70 random cases, two searches that were at least as thorough as this one differed by over 0.05 eV in five (by up to 1.2 eV, or about 50%), and in a sixth only one of them found a minimum with the molecule whole. So a lower structure is missed in a few per cent or more. In 25 cases, 1.3 to 2 times the area moved the energy by 0.02 eV on average (1%), and 0.19 at most. In 27 cases on nine crystalline faces, a slab half as thick again moved it by 0.01 eV on average (1%) and 0.08 at most, but on rutile TiO₂(110) the thickness moved it by up to 0.3 eV (12%).", "adsorption_energy_eV": {"r²SCAN+rVV10": -1.16, "rev-vdW-DF2": -1.52, "RPBE-D3": -1.08, "HSE06-D3": -0.95, "ωB97M-V": -1.04}, "the_same_from_half_of_O2_eV": {"r²SCAN+rVV10": 1.67, "rev-vdW-DF2": 1.56, "RPBE-D3": 1.81, "HSE06-D3": 1.76, "ωB97M-V": 1.64}, "lower_product_from_another_start": {"about": "So in r²SCAN+rVV10 the whole adsorbate is at best metastable. The barrier to this wasn't calculated and may be high, and other products may lie lower.", "binding": "It has become HO2 (with OH from the slab, bonded to the surface's Si). Within the slab 1 Si–O bond opened.", "energy_from_the_same_zero_eV": {"r²SCAN+rVV10": -1.86, "rev-vdW-DF2": -2.21, "RPBE-D3": -1.83, "HSE06-D3": -1.7, "ωB97M-V": -1.76}}, "in_r²SCAN+rVV10": {"geometry": {"about": "A bond here is a distance within 0.4 Å of the sum of two covalent radii, or 0.3 Å with H.", "binding": "It is bonded to 1 O and 1 Si of the surface. Within the slab 1 Si–O bond opened.", "bonds_to_the_surface": {"adsorbate O to surface Si (which had bonds to 4 O)": {"ang": [1.66], "bond_index_ICOBI": [0.67]}, "adsorbate O to surface O (which had bonds to 2 Si)": {"ang": [1.49], "bond_index_ICOBI": [0.97]}}, "height_of_its_lowest_O_over_the_outermost_O_ang": -1.0, "largest_move_in_the_slab_but_for_H_ang": {"O": 0.88}, "shortest_distance_to_its_periodic_images_ang": 12.86}, "parts_of_the_energy_eV": {"straining_the_slab": 3.61, "joining_the_two_in_those_shapes": -4.77}, "rVV10's_term_within_the_whole_eV": -0.08, "bader_charges_e": {"net_on_the_adsorbate's_atoms": -0.83, "at_its_closest_bonds_before_and_after": {"surface Si (which had bonds to 4 O)": [3.35, 3.34], "surface O (which had bonds to 2 Si)": [-1.68, -0.86]}}, "shift_of_the_vacuum_level_on_adsorption_eV": -0.05, "moments_muB": {"free_adsorbate": 2.0, "clean_slab": 0.0, "slab_with_the_adsorbate": 0.0, "of_which_on_the_adsorbate_by_hirshfeld": 0.0}, "vibrations": {"about": "Harmonic and unscaled. The slab is fixed but for atoms bonded to the adsorbate (unless 6.5 or more times as heavy as their partner), so some modes are partly the slab's. The zero-point change is with all of it fixed. The adsorbed list has only modes with over 12% of their kinetic energy on the adsorbate. Modes against the surface are rough, and those under 100 cm⁻¹ aren't listed.", "adsorbed_per_cm": [968], "change_of_zero_point_energy_on_adsorption_eV": 0.1}, "other_relaxed_structures": [{"binding": "No atom of it is within bonding distance of the surface. It accepts 1 hydrogen bond.", "moment_muB": 2.0, "energy_from_the_same_zero_eV": -0.27}], "structure": {"about": "In Å, from the slab's nearest atom, with z along the outward normal.", "cell_ang": [[12.857, 0.0, 0.0], [-2.052, 12.692, 0.0], [0.0, 0.0, 25.0]], "adsorbate": ["O 0.51 0.42 1.34"], "nearest_atoms_of_the_slab": ["O 0.00 0.00 0.00", "Si 2.10 0.67 0.92", "Si -1.41 0.86 -0.04", "O 2.69 1.18 2.32", "O 2.68 -0.74 0.40", "O 2.30 1.76 -0.27", "O -1.12 2.41 0.28", "O -2.47 0.21 0.99", "H 3.65 1.27 2.46", "O 1.38 -3.03 0.98", "Si 2.45 -2.29 0.01", "O -1.91 0.65 -1.55"]}}, "orbital_levels_from_the_vacuum_eV": {"about": "A thin slab's edges differ from a thick crystal's, and may be those of either face. An empty level within 1.2 eV of the vacuum is left out.", "r²SCAN+rVV10": {"clean_slab_over_the_whole_zone": {"highest_filled": -8.31, "lowest_empty": -1.59}, "free_adsorbate": {"highest_filled": -7.89, "lowest_empty": -5.43}, "with_the_adsorbate_on_the_mesh": {"highest_filled": -7.3, "lowest_empty": -2.11, "shares_of_those_on_the_adsorbate": [0.46, 0.44]}}, "HSE06": {"clean_slab_over_the_whole_zone": {"highest_filled": -9.17, "lowest_empty": -1.4}, "free_adsorbate": {"highest_filled": -9.06, "lowest_empty": -4.72}, "with_the_adsorbate_on_the_mesh": {"highest_filled": -8.31, "lowest_empty": -1.37, "shares_of_those_on_the_adsorbate": [0.45, 0.11]}}}, "runs_below": "They are those on the slab with its adsorbate, and any that ran out of memory. The references' had like inputs, and are left out with their warnings. The first steps were stopped after six on purpose, which the DFT code can call a failure.", "run_times": ["relaxations with a learned potential, and not DFT, 2 runs (113 atoms): 1 to 5 s each on one shared H100.", "anneals by molecular dynamics, and relaxations with a learned potential, and not DFT (113 atoms): 24 s on one shared H100.", "search for poses with the learned potential PET-MAD-S 1.6.0 and D3 (113 atoms): 387 s on 16 vCPUs (Intel Xeon).", "r²SCAN+rVV10 first steps from several poses in the DFT code, 6 runs (113 atoms): 225 to 313 s each on 8 vCPUs (AMD EPYC).", "r²SCAN+rVV10 relaxation, 5 runs (113 atoms): 19 to 112 s each on 8 vCPUs (AMD EPYC).", "r²SCAN+rVV10 forces at displaced structures, for vibrations, in the DFT code (113 atoms): 376 s on 8 vCPUs (AMD EPYC).", "r²SCAN+rVV10 single point, 4 runs (113 atoms): 62 to 240 s each on 8 vCPUs (AMD EPYC).", "rev-vdW-DF2 and RPBE single points, 2 runs (113 atoms): 23 s each on 8 vCPUs (AMD EPYC).", "HSE06 single point, 2 runs (113 atoms): 13 to 16 s each on one H200.", "ωB97M-V single point, 2 runs (113 atoms): 21 to 22 s each on one H200."]}